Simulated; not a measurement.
{"formula": "Ag8GeTe6", "space_group": "P1", "property": "orbital make-up of the electronic states", "method": {"name": "r²SCAN+rVV10, with Löwdin's projections of the states", "program": "our DFT code", "known_error": "In our tests on 61 crystals, our DFT code and VASP agreed within 0.05 eV on a centre and 1 point on a share nine times in ten, but another choice of orbitals often changes a share by 10 to 60% of itself, and typically moves a centre by 0.1 eV, or by 0.3 for an early metal's d and 0.7 for a metal's p."}, "notes": ["Our DFT code projects the states on free atoms' orbitals, made orthogonal by Löwdin's method, and our own script averages over energy, so counts and shares are approximate.", "A shell's centre is the mean energy of the middle 80% of its filled states, over all its element's atoms, and its marks are the means around their 10% and 90% points. Its count includes its share of the bonds, so a formally empty shell has one too.", "Energies are from the valence-band top, and states are counted down to −12 eV, or −17 for Ge 4s, Ge 4p, Te 5s and Te 5p. A shell may have gaps between its marks, so its centre is a mean and needn't be a level. Weight in a distant band can pull a mark far out, and the centre too.", "The shares of the highest filled and the lowest empty state are means over any states that are degenerate with them. Those within 0.3 eV can differ, since a flatter band nearby can outweigh that state.", "The rest of the states lies in shells that aren't named, such as most elements' outer s, or in no orbital, as between the atoms. Most metals' empty p shells aren't projected on, so their neighbours' counts and shares take in part of that weight.", "These states are calculated without spin–orbit coupling, which would split Te 5p, and could mix or swap the make-up of the band edges.", "The remaining notes are on the crystal's structure and ground state.", "r²SCAN+rVV10 puts Cu's and Ag's filled d levels too high, so such a compound's gap is typically 0.6 to 1.1 eV too narrow, and can close.", "With spin–orbit coupling a gap in r²SCAN+rVV10 is usually too narrow, so it needn't be nearer the real one than the gap without."], "caution": "The crystal's structure or ground state is in some doubt; see the notes after the results.", "structure": {"cell": {"a": 8.202, "b": 8.129, "c": 8.163, "alpha": 91.83, "beta": 118.54, "gamma": 119.48}, "sites": [["Ag", "1a", 0, 0, 0], ["Ag", "1a", -0.0357, 0.6981, 0.7384], ["Ag", "1a", 0.2261, 0.5934, 0.356], ["Ag", "1a", 0.3364, 0.9517, 0.2493], ["Ag", "1a", 0.4079, 0.1796, 0.9975], ["Ag", "1a", 0.5134, 0.5802, 1.0323], ["Ag", "1a", 0.5827, 0.29, 0.6225], ["Ag", "1a", 0.872, 0.2643, 0.9983], ["Ge", "1a", 0.9265, 0.1387, 0.5143], ["Te", "1a", 0.1606, 0.5218, 0.6594], ["Te", "1a", 0.1583, 0.9923, 0.592], ["Te", "1a", 0.3946, 0.3833, 0.2765], ["Te", "1a", 0.6356, 0.9865, 0.1344], ["Te", "1a", 0.6614, 0.9722, 0.6339], ["Te", "1a", 0.8688, 0.6071, 1.0228]], "relaxed_in": "r²SCAN+rVV10", "starting_structure": "a calculated one from the Alexandria database"}, "values": {"filled_shells": {"Ag 4d": {"electrons_per_atom": 9.9, "centre_eV": -4.33, "lower_mark_eV": -5.4, "upper_mark_eV": -3.0}, "Ge 4s": {"electrons_per_atom": 1.4, "centre_eV": -9.85, "lower_mark_eV": -13.1, "upper_mark_eV": -6.1}, "Ge 4p": {"electrons_per_atom": 2.5, "centre_eV": null, "lower_mark_eV": null, "upper_mark_eV": -2.1}, "Te 5s": {"electrons_per_atom": 1.8, "centre_eV": -11.47, "lower_mark_eV": -12.6, "upper_mark_eV": -6.6}, "Te 5p": {"electrons_per_atom": 4.6, "centre_eV": -2.97, "lower_mark_eV": -5.6, "upper_mark_eV": -0.8}}, "shares_within_0.3_eV_of_the_valence_band_top_percent": {"Te 5p": 74, "Ag 4d": 20, "Te 5s": 1, "the rest": 4}, "shares_within_0.3_eV_of_the_conduction_band_bottom_percent": {"Te 5p": 53, "Ge 4s": 17, "Ag 4d": 8, "Te 5s": 4, "Ge 4p": 2, "the rest": 16}, "shares_of_the_highest_filled_state_percent": {"Te 5p": 75, "Ag 4d": 21, "the rest": 3}, "shares_of_the_lowest_empty_state_percent": {"Te 5p": 57, "Ag 4d": 12, "Ge 4s": 10, "Te 5s": 4, "the rest": 16}}, "ground_state": {"method": "r²SCAN+rVV10", "program": "our DFT code", "energy_above_hull_meV_per_atom": 14, "magnetic_order": "none"}, "notes_on_the_results": {"notes": ["Part of Ge 4p lies far down, among the s bands, which pull its lower mark down to −11.6 eV, and can pull its centre too, which comes out at −5.21 eV, so neither is given as a value.", "The remaining notes are on the crystal's structure and ground state.", "The crystal's relaxation moved far from the starting structure.", "The crystal lies 14 meV per atom above another structure of this formula, one built by analogy with a form of Ag₈GeS₆, in space group Pna2_1."]}, "run_times": {"this_property": ["Our DFT code, r²SCAN+rVV10 single point with density of states (15 atoms, 5×5×5 k-mesh, 810-point k-mesh for the density of states): 3.3 min on 16 vCPUs (AMD EPYC)."]}}